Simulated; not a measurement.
{"material": "amorphous SiO₂/largely crystalline HfO₂ with an oxide layer of 50% Sc and 50% V", "family": "dipole layers between amorphous silica and largely crystalline hafnia", "design": {"dopant": "Sc", "codopant": "V", "share": 50}, "added_cations_1e14_per_cm2": {"Sc": 3.63, "V": 3.63}, "method": "Learned potentials made this structure. NEP89 quenched the two films, and PET-MAD relaxed them, and then, with every mass set to 25 u, melted the middle of the stack at 5000 K, held it at 3200 K for 4.5 ps, cooled it to 1400 K in 9 ps and then to 100 K, and relaxed it. r²SCAN at 500 eV (PAW, Γ point, dipole correction) then relaxed it for up to 12 steps, towards 0.12 eV/Å. Atoms tagged 0 stayed where the potentials put them, and those tagged 2 moved as one body. The undoped stacks' and crystalline oxides' values were calculated beforehand in the DFT code, with the same PAW files. A threshold shift is the vacuum step of a blank, which is the same stack with a layer of HfO₂, less this stack's.", "check_against_measurements": "This method missed its check: for six elements, differences between mean shifts were 0.32 V off, where 0.25 was allowed and predicting no change gives 0.44. That supports a large change's direction, and not its size. The other quantities are unchecked. Measured with Sc alone, in other stacks: −0.05 V for a whole film of its oxide, with fixed charge taken out (Adachi et al., ECS Transactions 11(4), 157, 2007). No measured shift was compared for V.", "limits": "There is no silicon channel, gate metal or fixed charge, and the layer was put at the interface by hand. The potentials have no explicit long-range electrostatics. PET-MAD's energies favour large dipoles more than r²SCAN's do, so it probably exaggerates differences between layers. The slab's free faces can set its gap. The melt's height is fixed by an assumed volume for each oxide, which the added thickness mostly repeats.", "note": "This is one small glass. Its step scatters from glass to glass by 0.6 to 1.2 V, depending on the layer, so only the mean of many is a prediction. A state's shares are as the DFT code divides it among the atoms, and another division would give other shares.", "zero_of_the_shifts": "The blank only adds HfO₂ to HfO₂, which should shift nothing, yet its vacuum step lies 0.26 ± 0.05 V from that of the stack with no layer, for an unknown cause. So the zero of these shifts is unsure by about that much, and those from the blank were mostly more negative than the measured ones. This layer's mean shift is negative from the blank and positive from the stack with no layer, so the calculation doesn't show which way it moves a threshold.", "threshold_shift_of_all_cells_V": {"mean": -0.174, "standard_error": 0.071, "cells": 126, "mean_from_the_stack_with_no_layer": 0.092}, "r2SCAN": {"vacuum_step_hafnia_less_silica_eV": -1.465, "slab_gap_eV": 2.497, "highest_filled_state_shares": {"O": 0.95, "Si": 0.03, "Hf": 0.0, "V": 0.0, "Sc": 0.01}, "lowest_empty_state_shares": {"O": 0.28, "Si": 0.0, "Hf": 0.02, "V": 0.69, "Sc": 0.0}, "threshold_shift_V": -0.463, "largest_force_left_eV_per_angstrom": 0.109, "dopants": {"Sc": {"effective_coordination_number": 5.11, "oxygen_bond_angstrom": 2.079, "share_of_its_oxygens_on_Si": 0.27, "share_of_its_oxygens_on_Hf": 0.59}, "V": {"effective_coordination_number": 3.94, "oxygen_bond_angstrom": 1.727, "share_of_its_oxygens_on_Si": 0.19, "share_of_its_oxygens_on_Hf": 0.44}}, "Si_O_Si_bridges": 43, "oxygens_on_one_Si": 10, "O_O_bonds": 0}, "structure_from_the_learned_potentials": {"cell_angstrom": [10.5, 10.5, 29.0], "elements": "O O O O Si O O Si Si Si O O Si O O O O Si Si O O O O O Si Si O Si O O O O O Si Si Si O Si Si Si Si O O O O O O Si O O O O O O O O O O Si Si Si O O Si O O Si O O O Si O O O O O Hf O O Hf O O O O Hf O O O O O O O Hf O Hf O Hf O O Hf O O Hf Hf Hf Hf O Hf Hf O O Hf O O Hf O O O O O O Hf Hf O Hf O O O O O Hf Hf Hf O O Hf O Hf O O Hf O O O V O V O O O O Sc Sc O O O O O O O O O Sc Sc V O O V", "tags": "101101000001100010010001011001010111111110001101100101011110111010010001211112222122122111112211122211121112211212122121211121121212222212211222111111111111111111111111", "positions_angstrom": [[1.963, 5.334, 10.146], [8.428, 9.501, 7.263], [1.274, 2.734, 9.406], [4.144, 6.382, 12.158], [6.46, 1.243, 5.787], [8.887, 10.44, 13.794], [7.334, 5.438, 5.504], [0.918, 10.482, 6.301], [5.293, 10.36, 8.032], [8.407, 6.592, 5.962], [3.147, 2.494, 5.87], [9.488, 5.545, 12.975], [7.248, 8.222, 11.212], [2.041, 4.934, 5.84], [6.105, 4.55, 7.754], [6.341, 0.931, 7.379], [5.163, 0.046, 9.621], [0.314, 2.493, 8.114], [7.405, 8.448, 7.959], [1.741, 10.165, 10.002], [0.814, 1.424, 7.024], [8.409, 8.034, 5.132], [5.873, 8.886, 7.57], [4.975, 5.139, 10.043], [0.693, 5.272, 6.708], [5.772, 8.976, 13.907], [1.959, 6.989, 13.685], [3.574, 0.929, 5.915], [9.287, 2.164, 8.507], [5.23, 2.636, 9.291], [3.861, 0.274, 7.391], [6.71, 6.707, 11.306], [2.281, 0.068, 5.403], [0.631, 9.395, 9.104], [3.293, 7.502, 12.944], [9.711, 4.735, 11.542], [3.117, 3.214, 11.234], [0.79, 6.288, 9.515], [8.968, 1.097, 9.76], [3.771, 2.076, 12.189], [2.087, 9.955, 11.577], [7.872, 6.982, 7.454], [10.147, 10.115, 5.353], [5.003, 0.852, 5.117], [5.971, 4.557, 12.555], [0.646, 7.893, 9.729], [0.218, 3.897, 7.373], [5.809, 1.441, 10.186], [2.874, 0.743, 12.081], [9.927, 5.966, 5.937], [1.153, 6.205, 7.936], [9.514, 7.079, 15.759], [7.592, 0.254, 5.127], [2.931, 8.617, 11.812], [3.555, 4.084, 7.881], [7.382, 1.179, 9.988], [4.351, 8.217, 13.993], [5.292, 1.694, 11.691], [1.749, 3.769, 10.599], [6.264, 4.364, 6.122], [5.445, 5.658, 11.522], [9.733, 10.205, 9.33], [9.93, 5.68, 10.203], [4.898, 4.13, 8.794], [9.453, 1.131, 11.346], [6.743, 2.852, 5.672], [3.355, 4.049, 6.255], [0.571, 3.833, 11.701], [0.94, 9.397, 7.505], [4.732, 4.597, 5.567], [8.635, 9.6, 5.654], [7.353, 8.545, 9.604], [4.613, 9.527, 22.068], [8.667, 0.509, 17.034], [9.205, 3.971, 16.548], [5.93, 4.341, 19.978], [4.72, 1.669, 15.274], [7.382, 0.78, 23.827], [2.084, 9.525, 21.861], [0.842, 2.527, 23.45], [7.381, 7.783, 23.839], [9.376, 2.862, 14.186], [7.381, 4.276, 23.834], [4.938, 4.281, 23.876], [9.801, 7.797, 18.566], [4.938, 7.775, 23.878], [4.617, 2.529, 22.062], [3.091, 9.36, 18.313], [9.239, 2.4, 18.657], [8.487, 4.367, 20.201], [3.294, 4.406, 20.219], [8.415, 0.619, 20.226], [6.087, 2.528, 23.456], [9.86, 9.526, 22.07], [4.608, 4.438, 18.483], [4.866, 3.791, 16.338], [7.412, 2.439, 19.724], [4.94, 0.78, 23.878], [7.333, 6.036, 21.878], [6.085, 9.527, 23.459], [8.401, 6.126, 18.196], [3.273, 7.659, 20.263], [7.105, 9.545, 19.696], [0.836, 6.028, 23.452], [2.172, 2.587, 19.811], [1.701, 9.696, 19.711], [5.622, 9.39, 18.008], [3.499, 7.777, 22.347], [6.081, 6.028, 23.459], [0.879, 4.108, 19.585], [0.884, 4.432, 15.114], [8.746, 7.779, 22.361], [0.424, 1.814, 16.626], [7.331, 9.529, 21.874], [7.076, 6.025, 19.774], [4.616, 6.029, 22.059], [10.194, 4.281, 23.881], [0.878, 1.101, 19.345], [2.135, 7.781, 23.825], [5.811, 6.233, 18.013], [9.862, 6.031, 22.066], [1.857, 6.032, 19.714], [4.34, 0.605, 18.208], [0.771, 7.88, 19.991], [3.502, 4.279, 22.344], [3.237, 0.703, 20.19], [3.42, 0.89, 16.432], [2.088, 2.53, 21.861], [6.026, 0.913, 19.576], [2.135, 4.274, 23.818], [4.455, 7.765, 18.669], [3.504, 0.778, 22.345], [8.75, 4.28, 22.359], [10.195, 0.779, 23.879], [9.864, 2.531, 22.067], [0.84, 9.525, 23.451], [8.534, 7.865, 20.189], [8.752, 0.779, 22.356], [2.135, 0.775, 23.815], [3.297, 6.045, 18.24], [7.71, 6.968, 16.371], [2.086, 6.034, 21.866], [10.193, 7.776, 23.883], [7.337, 2.533, 21.872], [10.285, 3.206, 15.506], [5.961, 7.824, 20.053], [9.518, 10.16, 12.358], [8.742, 8.685, 11.722], [6.321, 9.003, 12.364], [0.072, 9.663, 18.243], [5.679, 10.473, 14.572], [9.704, 4.479, 18.506], [0.298, 6.218, 14.377], [3.823, 2.486, 13.723], [6.764, 2.714, 14.896], [8.405, 3.818, 11.476], [7.952, 8.648, 17.734], [3.684, 2.617, 18.457], [0.731, 9.805, 12.499], [6.756, 8.323, 15.115], [5.908, 1.197, 16.932], [6.9, 3.491, 17.893], [6.941, 10.103, 16.407], [7.689, 4.041, 13.279], [6.588, 3.782, 16.198], [7.114, 5.259, 15.421], [0.434, 6.158, 18.232], [10.029, 1.02, 17.864]]}, "structure_after_r2SCAN": {"cell_angstrom": [10.5, 10.5, 29.0], "elements": "O O O O Si O O Si Si Si O O Si O O O O Si Si O O O O O Si Si O Si O O O O O Si Si Si O Si Si Si Si O O O O O O Si O O O O O O O O O O Si Si Si O O Si O O Si O O O Si O O O O O Hf O O Hf O O O O Hf O O O O O O O Hf O Hf O Hf O O Hf O O Hf Hf Hf Hf O Hf Hf O O Hf O O Hf O O O O O O Hf Hf O Hf O O O O O Hf Hf Hf O O Hf O Hf O O Hf O O O V O V O O O O Sc Sc O O O O O O O O O Sc Sc V O O V", "tags": "101101000001100010010001011001010111111110001101100101011110111010010001211112222122122111112211122211121112211212122121211121121212222212211222111111111111111111111111", "positions_angstrom": [[2.034, 5.4, 10.121], [8.428, 9.501, 7.263], [1.303, 2.751, 9.372], [4.289, 6.498, 12.08], [6.46, 1.243, 5.787], [8.875, 10.397, 13.894], [7.334, 5.438, 5.504], [0.918, 10.482, 6.301], [5.293, 10.36, 8.032], [8.407, 6.592, 5.962], [3.147, 2.494, 5.87], [9.529, 5.566, 12.817], [7.312, 8.192, 11.151], [2.041, 4.934, 5.84], [6.105, 4.55, 7.754], [6.341, 0.931, 7.379], [5.161, 0.046, 9.618], [0.314, 2.493, 8.114], [7.405, 8.448, 7.959], [1.74, 10.252, 9.981], [0.814, 1.424, 7.024], [8.409, 8.034, 5.132], [5.873, 8.886, 7.57], [4.99, 5.202, 9.982], [0.693, 5.272, 6.708], [5.845, 9.003, 13.711], [2.06, 7.046, 13.52], [3.574, 0.929, 5.915], [9.287, 2.164, 8.507], [5.244, 2.646, 9.3], [3.861, 0.274, 7.391], [6.858, 6.653, 11.263], [2.281, 0.068, 5.403], [0.651, 9.436, 9.1], [3.392, 7.596, 12.832], [9.786, 4.756, 11.398], [3.197, 3.269, 11.086], [0.859, 6.351, 9.496], [8.96, 1.099, 9.761], [3.765, 2.159, 12.109], [2.1, 10.036, 11.548], [7.872, 6.982, 7.454], [10.147, 10.115, 5.353], [5.003, 0.852, 5.117], [6.011, 4.517, 12.422], [0.717, 7.946, 9.736], [0.218, 3.897, 7.373], [5.808, 1.434, 10.179], [2.804, 0.863, 12.076], [9.927, 5.966, 5.937], [1.153, 6.205, 7.936], [9.803, 7.194, 15.547], [7.592, 0.254, 5.127], [3.014, 8.736, 11.731], [3.555, 4.084, 7.881], [7.38, 1.171, 9.992], [4.4, 8.318, 13.922], [5.279, 1.671, 11.683], [1.809, 3.822, 10.509], [6.264, 4.364, 6.122], [5.524, 5.676, 11.444], [9.742, 10.221, 9.338], [9.987, 5.727, 10.102], [4.898, 4.13, 8.794], [9.402, 1.068, 11.386], [6.743, 2.852, 5.672], [3.355, 4.049, 6.255], [0.645, 3.879, 11.618], [0.94, 9.397, 7.505], [4.732, 4.597, 5.567], [8.635, 9.6, 5.654], [7.417, 8.558, 9.581], [5.051, 9.633, 21.585], [8.963, 0.609, 16.811], [9.512, 3.943, 16.112], [6.302, 4.569, 19.554], [5.006, 1.771, 14.901], [7.82, 0.886, 23.345], [2.522, 9.631, 21.379], [1.28, 2.633, 22.968], [7.82, 7.889, 23.357], [9.656, 2.809, 13.775], [7.82, 4.382, 23.351], [5.376, 4.387, 23.394], [10.218, 7.85, 17.96], [5.376, 7.881, 23.396], [5.055, 2.635, 21.58], [3.525, 9.456, 17.848], [9.718, 2.518, 18.269], [8.905, 4.468, 19.744], [3.698, 4.51, 19.75], [8.899, 0.689, 19.746], [6.525, 2.634, 22.974], [10.298, 9.632, 21.588], [5.024, 4.547, 18.054], [5.274, 3.872, 15.944], [7.903, 2.492, 19.283], [5.378, 0.886, 23.396], [7.771, 6.142, 21.396], [6.523, 9.633, 22.977], [8.812, 6.165, 17.76], [3.685, 7.79, 19.78], [7.569, 9.626, 19.182], [1.275, 6.134, 22.97], [2.583, 2.685, 19.339], [2.129, 9.747, 19.233], [6.051, 9.526, 17.541], [3.937, 7.883, 21.865], [6.519, 6.134, 22.977], [1.304, 4.209, 19.116], [1.175, 4.409, 14.683], [9.184, 7.885, 21.878], [0.752, 1.785, 16.17], [7.77, 9.635, 21.392], [7.518, 6.151, 19.335], [5.054, 6.135, 21.577], [10.632, 4.387, 23.398], [1.304, 1.169, 18.912], [2.573, 7.886, 23.343], [6.274, 6.389, 17.478], [10.3, 6.137, 21.584], [2.274, 6.131, 19.215], [4.788, 0.706, 17.815], [1.184, 7.941, 19.438], [3.94, 4.384, 21.862], [3.669, 0.799, 19.72], [3.777, 0.996, 16.108], [2.526, 2.636, 21.379], [6.492, 1.01, 19.139], [2.573, 4.38, 23.336], [4.881, 7.895, 18.187], [3.942, 0.884, 21.862], [9.188, 4.386, 21.877], [10.633, 0.885, 23.397], [10.302, 2.637, 21.584], [1.278, 9.631, 22.969], [8.979, 7.96, 19.679], [9.19, 0.885, 21.874], [2.573, 0.881, 23.333], [3.747, 6.157, 17.778], [7.906, 7.01, 16.041], [2.524, 6.14, 21.383], [10.631, 7.882, 23.401], [7.775, 2.639, 21.39], [10.587, 3.167, 15.062], [6.38, 7.942, 19.57], [9.528, 10.149, 12.42], [8.771, 8.7, 11.746], [6.285, 8.997, 12.144], [0.511, 9.738, 17.739], [5.877, 10.533, 14.252], [10.122, 4.553, 18.034], [0.444, 6.21, 14.176], [3.826, 2.673, 13.605], [7.089, 2.7, 14.471], [8.507, 3.819, 11.253], [8.327, 8.705, 17.274], [4.138, 2.728, 18.045], [0.743, 9.819, 12.479], [6.917, 8.328, 14.789], [6.321, 1.361, 16.483], [7.276, 3.57, 17.548], [7.388, 10.259, 15.875], [7.808, 4.11, 13.05], [6.981, 3.725, 15.843], [7.471, 5.221, 15.066], [0.875, 6.206, 17.693], [10.435, 1.06, 17.488]]}, "run_times": ["melt and quench of 2 cells with the learned potential PET-MAD, 64 runs (168 atoms): 1,994 to 5,073 s each on 4 vCPUs (AMD EPYC, Intel Xeon).", "r²SCAN relaxation, 128 runs (168 atoms): 128 to 999 s each on 16 vCPUs (AMD EPYC, Intel Xeon).", "HSE06 single point, 4 runs (168 atoms): 721 to 1,553 s each on 16 vCPUs (AMD EPYC, Intel Xeon)."]}